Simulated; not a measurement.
{"formula": "Ta2AlC", "space_group": "P6_3/mmc", "property": "relaxed structure and ground state", "method": {"name": "PBE0", "program": "dft", "in_general": "The crystal is relaxed with density functional theory in a plane-wave PAW code, using PBE0, a hybrid functional with a quarter of exact exchange, with spin. DFT starts from a learned potential's guess (PET-MAD or PET-OMat) where that lies near the starting structure, and from the starting structure too where the guess goes far. A few collinear magnetic orders are tried wherever a moment survives, and the relaxation keeps the starting symmetry unless such an order lowers it. All this is at 0 K, for perfectly ordered crystals, without zero-point energy, spin–orbit coupling, a Hubbard U or long-range dispersion forces. Here r²SCAN relaxes each crystal first and searches its magnetic orders. PBE0 then relaxes it again on a coarser k-mesh, and its energy is corrected to the usual mesh by the change that r²SCAN shows between the two. In HSE06, where we tested it, that leaves an error of about 2 meV per atom in an insulator, and up to 20 in a metal. Where both functionals give a crystal no moments and a gap of over 0.15 eV, and r²SCAN shows that the coarser mesh displaces its structure, that is corrected in the same way."}, "notes": ["PBE0 began from r²SCAN's result, and ran on a coarser k-mesh. Its energy is corrected to the usual mesh by the change that r²SCAN shows between the two, which in a metal leaves it uncertain by 5 to 20 meV per atom."], "structure": {"cell": {"a": 3.079, "c": 13.863}, "sites": [["Ta", "4f", "1/3", "2/3", 0.5896], ["Al", "2c", "1/3", "2/3", 0.25], ["C", "2a", 0, 0, 0]], "relaxed_in": "PBE0", "starting_structure": "a calculated one from the Materials Project", "before_relaxation": {"space_group": "P6_3/mmc", "cell": {"a": 3.08, "c": 13.933}, "sites": [["Ta", "4f", "1/3", "2/3", 0.5899], ["Al", "2c", "1/3", "2/3", 0.25], ["C", "2a", 0, 0, 0]]}}, "values": {"volume_Å3_per_atom": 14.23, "density_g_per_cm3": 11.69, "formation_energy_eV_per_atom": -0.665, "band_gap_eV": 0.0, "magnetic_order": "none"}, "notes_on_the_results": {"notes": ["Relaxed Ta₂AlC: space group P6_3/mmc, 8 atoms in the primitive cell, 14.23 Å³ per atom, 11.69 g/cm³", "Neighbours: Ta has 3 C at 2.17 Å, 3 Al at 2.85 Å and 9 Ta (3 at 3.06 and 6 at 3.08 Å). Al has 6 Ta at 2.85 Å and 6 Al at 3.08 Å [anticuboctahedron]. C has 6 Ta at 2.17 Å [CTa₆ octahedron].", "Formation energy: −0.665 eV per atom, from bcc Ta (space group Im-3m), fcc Al (space group Fm-3m) and graphite (space group P6_3/mmc).", "Magnetism: no moments. No lower state with moments came from a search in r²SCAN, or from a start with high spins in PBE0.", "r²SCAN had relaxed the crystal to 14.26 Å³ per atom.", "Band gap (PBE0): none, so it is a metal."]}, "run_times": {"this_calculation": ["r²SCAN single point, 7 runs (8 atoms): from 3 s (128 k-points, spin-polarised) to 11 s (432 k-points, spin-polarised, light settings) on 4 vCPUs, summing to 38 s.", "r²SCAN relaxation, 2 runs (8 atoms): 10 s (432 k-points, 5 steps) and 12 s (1,024 k-points, 4 steps) on 4 vCPUs.", "PBE0 single point, 3 runs (8 atoms, 128 k-points): from 17 s to 1.7 min (spin-polarised) on 16 vCPUs, summing to 2.9 min.", "PBE0 relaxation (8 atoms, 128 k-points, 5 steps): 69 s on 16 vCPUs (AMD EPYC).", "Together these used 69 vCPU-minutes."]}}